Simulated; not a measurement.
{"formula": "Rh2BiSb", "space_group": "P2_1/c", "property": "orbital make-up of the electronic states", "method": {"name": "r²SCAN, with Löwdin's projections of the states", "program": "our DFT code", "known_error": "In our tests on 61 crystals, our DFT code and VASP agreed within 0.05 eV on a centre and 1 point on a share nine times in ten, but another choice of orbitals often changes a share by 10 to 60% of itself, and typically moves a centre by 0.1 eV, or by 0.3 for an early metal's d and 0.7 for a metal's p."}, "notes": ["Our DFT code projects the states on free atoms' orbitals, made orthogonal by Löwdin's method, and our own script averages over energy, so counts and shares are approximate.", "A shell's centre is the mean energy of the middle 80% of its filled states, over all its element's atoms, and its marks are the means around their 10% and 90% points. Its count includes its share of the bonds, so a formally empty shell has one too.", "Energies are from the Fermi level, and states are counted down to −12 eV, or −17 for Bi 6s, Bi 6p, Sb 5s and Sb 5p. A shell may have gaps between its marks, so its centre is a mean and needn't be a level. Weight in a distant band can pull a mark far out, and the centre too.", "Densities of states are of both spins, and are converged to about 5%, except beside narrow peaks and in dips. Those at the Fermi level are averaged over about 0.1 eV, so beside a steep edge they take in its tail.", "The rest of the states lies in shells that aren't named, such as most elements' outer s, or in no orbital, as between the atoms. Most metals' empty p shells aren't projected on, so their neighbours' counts and shares take in part of that weight.", "These states are calculated without spin–orbit coupling, which would split Bi 6p and Sb 5p."], "values": {"filled_shells": {"Rh 4d": {"electrons_per_atom": 8.5, "centre_eV": -2.64, "lower_mark_eV": -4.7, "upper_mark_eV": -1.1}, "Bi 6s": {"electrons_per_atom": 1.7, "centre_eV": -11.5, "lower_mark_eV": -12.6, "upper_mark_eV": -6.7}, "Bi 6p": {"electrons_per_atom": 3.1, "centre_eV": -3.7, "lower_mark_eV": -5.9, "upper_mark_eV": -1.0}, "Sb 5s": {"electrons_per_atom": 1.6, "centre_eV": -10.21, "lower_mark_eV": -11.2, "upper_mark_eV": -6.2}, "Sb 5p": {"electrons_per_atom": 3.1, "centre_eV": -4.08, "lower_mark_eV": -5.9, "upper_mark_eV": -1.2}}, "states_at_the_fermi_level_per_eV_per_atom": 0.43, "mean_states_per_eV_per_atom_in_ranges_from_the_fermi_level": {"−1.5 to 0 eV": 0.73, "−0.3 to 0 eV": 0.5, "0 to 0.3 eV": 0.47, "0 to 1.5 eV": 0.5}, "shares_at_the_fermi_level_percent": {"Rh 4d": 54, "Bi 6p": 20, "Sb 5p": 16, "Bi 6s": 3, "Sb 5s": 2, "the rest": 5}, "states_at_the_fermi_level_per_eV_per_atom_of_its_element": {"Rh 4d": 0.46, "Bi 6s": 0.058, "Bi 6p": 0.34, "Sb 5s": 0.036, "Sb 5p": 0.27}}, "structure": {"cell": {"a": 8.092, "b": 6.997, "c": 5.665, "beta": 90.02}, "sites": [["Rh", "4e", 0.1097, 0.2347, 0.0037], ["Rh", "4e", 0.3593, 0.7378, 0.4946], ["Bi", "4e", 0.3746, 0.0878, 0.2644], ["Sb", "4e", 0.1248, 0.5776, 0.2309]], "relaxed_in": "r²SCAN", "starting_structure": "a calculated one from the Alexandria database"}, "ground_state": {"method": "r²SCAN", "program": "our DFT code", "energy_above_hull_meV_per_atom": 2, "magnetic_order": "none"}, "notes_on_the_results": {"notes": ["Within 1.5 eV of the Fermi level the density of states, per eV and atom and averaged over about 0.1 eV, is highest (1.53) at −1.45 eV. Within 1.5 eV of the Fermi level it is lowest (0.40) at the upper end of that range."]}, "run_times": {"this_property": ["Our DFT code, r²SCAN single point with density of states (16 atoms, 175 k-points, 960-point k-mesh for the density of states): 1.9 min on 16 vCPUs (AMD EPYC)."]}}